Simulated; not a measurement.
{"formula": "Ba2Ho(BO3)2Cl", "space_group": "P2_1/m", "property": "point defect", "of": {"defect": "Si on B's site", "site": ["B", "2e", 0.6232, 0.25, 0.2733]}, "method": {"name": "r²SCAN supercell at one k-point, searched from several starting structures in PBEsol, relaxed in VASP, given its energies by single points in our DFT code, corrected for its size, and set against HSE06's band edges", "program": "VASP 6.6.1 for the supercells' structures, with our DFT code for their energies, our DFT code for the band edges and the permittivity, and pydefect 0.10.1 for the correction", "known_error": "Twenty donors' levels were 0.15 eV from measured ones on average, but the seven deeper than 0.1 eV were 0.4 off and the worst 1.4; formation energies were 0.5 eV off for Schottky and Frenkel pairs, nearly all in halides, and a like calculation of neutral oxygen vacancies was 0.8 eV off. All those tests but the oxygen vacancies' had VASP's energies for the supercells, and not our DFT code's. The cells weren't relaxed again in our DFT code, which would usually change the energies only slightly. A capture's relaxation and emission peak are more sensitive to that."}, "notes": ["Aligned by the mean electrostatic potential, HSE06's valence-band top lies 0.81 eV below r²SCAN's, and its conduction-band bottom 0.29 eV above r²SCAN's, whose gap is 4.72 eV with the supercell's settings. The 4f electrons of Ho are held in the core, so any band edge, level or trapping that they would bring is left out. Unless it is said below, a deep level stays put while those edges move, so its depth changes by that edge's shift.", "The remaining notes are on the crystal's structure and ground state.", "Ho is calculated as trivalent, with its 4f electrons held in the core, so their moment and levels are left out. Its PAW file is pslibrary's, regenerated with an added f projector that was set by agreement with VASP.", "The gap in r²SCAN is usually too narrow, but the 4f levels that are left out, above all Pr's and Tb's, can really lie inside a wide gap, and make the real one narrower still."], "caution": "Some of these results are doubtful; see the notes after them.", "structure": {"cell": {"a": 6.412, "b": 5.297, "c": 11.283, "beta": 96.17}, "sites": [["Ba", "2e", 0.0915, 0.25, 0.205], ["Ba", "2e", 0.3433, 0.25, 0.5757], ["Ho", "2e", 0.3484, 0.25, 0.9138], ["B", "2e", 0.6232, 0.25, 0.2733], ["B", "2e", 0.7898, 0.25, 0.9278], ["O", "2e", 0.4761, 0.25, 0.3531], ["O", "2e", 0.9938, 0.25, 0.9075], ["O", "4f", 0.2921, 0.5272, 0.764], ["O", "4f", 0.3255, 0.5303, 0.0649], ["Cl", "2e", 0.8513, 0.25, 0.5869]], "relaxed_in": "r²SCAN", "starting_structure": "a measured one from the Crystallography Open Database"}, "values": {"host_band_gap_eV": 5.82, "stable_charges": [1, 0, -1], "transition_levels": [{"charges": "+1/0", "above_valence_band_eV": 4.26, "below_conduction_band_eV": 1.56}, {"charges": "0/-1", "above_valence_band_eV": 4.41, "below_conduction_band_eV": 1.41}], "formation_energy_with_fermi_level_at_valence_band_top_eV": {"+1": -2.09, "0": 2.17, "-1": 6.58}, "formation_energy_with_fermi_level_in_mid_gap_eV": 0.82, "growth_for_these_energies": {"favours_the_defect": "most", "chemical_potentials_from_elements_at_0_K_eV": {"Si": -0.47, "B": -0.24}, "in_equilibrium_with": ["solid BaB₆ from the Materials Project", "solid Ba₂SiO₄ from the Materials Project", "solid BaSiO₃ from the Materials Project", "solid Ho₂SiO₅ (structure by analogy)", "solid Ba₂SiO₃Cl₂ (structure by analogy)"]}, "unpaired_electrons": {"+1": 0, "0": 1, "-1": 0}, "capture_of_a_carrier": {"charge_before": 0, "captures": "hole", "zero_phonon_line_eV": 4.26, "relaxation_energy_eV": 2.39, "mean_phonon_energy_meV": 50, "huang_rhys_factor": null, "classical_barrier_to_nonradiative_capture_eV": 0.36, "emission_peak_if_radiative_eV": 1.87, "emission_width_at_300_K_eV": 0.94}}, "ground_state": {"method": "r²SCAN", "program": "our DFT code", "energy_above_hull_meV_per_atom": 0, "magnetic_order_without_4f_moments": "none"}, "notes_on_the_results": {"notes": ["Charges from +1 to −1 were calculated, in a supercell of 96 atoms whose images lie 12.4 Å apart. There, at one mean-value k-point, away from Γ, VASP relaxed 13 defect structures with PBEsol, and then, with r²SCAN, the best at each charge that the defect held. A relaxation stops, often at its first step in the second functional, once it is predicted to gain under 4 meV more in the first or 8 meV in the second, and that gain is counted. One that runs out of steps may have up to 50 meV left. The size correction (after Kumagai and Oba) uses a static permittivity of 9.4 to 12.7 by axis. Of two sites it is on the one that is lowest at a charge of +1, by 0.69 eV in PBEsol. Its other charges were started only there, and on another site its levels may differ.", "The formation energies and levels are from single points in our DFT code with r²SCAN, at the same k-point, on the structures that VASP relaxed: the perfect cell's and the defect's at charges of +1, 0 and −1. The elements' energies are our DFT code's too, as the chemical potentials are. The structures, the spins, the orbitals that decide which states count and the relaxation that follows a capture are VASP's. So are r²SCAN's own gap and band edges above, and the energy by which the perfect crystal traps a carrier, which therefore compares only roughly with the energies here. Our DFT code holds the 4f electrons of Ho in the core too, with an f projector that was set by agreement with VASP.", "At a charge of +1, it has 4 O at 1.60 to 1.78 Å, where B had 3 O at 1.38 Å, and lies 0.7 Å off the site, and one O atom has moved 0.8 Å towards the defect's site. At a charge of 0, with one unpaired electron and 42% of the atoms' spin on one Si, it has 3 O at 1.62 Å, where B had 3 O at 1.38 Å, and lies 0.4 Å off the site. At a charge of −1, it has 3 O at 1.67 to 1.70 Å, where B had 3 O at 1.38 Å, and lies 0.5 Å off the site, and one O atom has moved 0.9 Å off its site.", "At a charge of 0 the defect can capture a hole from the valence-band top, which frees 4.26 eV. The atoms then move, by 9.5 amu^½ Å in mass-weighted distance, and give 2.39 eV to phonons, so the emission peaks at 1.87 eV. Of that relaxation, 0.41 eV is the correction for the cell's size, mostly for the ions' polarisation beyond it. The motion and its forces are only those within the cell. By the forces that set off that motion, the phonons' mean energy is 50 meV, and so the Huang–Rhys factor is 48. That makes the band 0.82 eV wide at half its height in the cold, and 0.94 eV at 300 K. The two states' parabolas cross 0.36 eV up, which is the classical barrier to capture without light. Any error in HSE06's gap passes into these energies. Stiff modes rule the phonons' mean energy, and far softer ones the atoms' motion, so that Huang–Rhys factor can't be trusted. The hole is taken from its band's edge, though by this method it first traps itself in this crystal, by 0.82 eV, which would lower the zero-phonon line by as much. In our tests in GaN, this method's emission peaks were 0.15 to 0.9 eV too low.", "Cl₂ and O₂ are taken as no richer than at 1000 K and 1 bar, and all else is at 0 K. With the Fermi level less than 2.09 eV above the valence-band top its energy is below zero, so it would form until it had pushed the Fermi level back. The supercell's shape and volume were held, and the strain around this Si reaches its images, so the formation energies may be too high or too low.", "The charge 0 is stable by only 0.07 eV, which is within this method's error, so it may not be stable at all. Only the nearest neighbours are listed, so longer bonds may be left out. HSE06 often makes so wide a gap too narrow, by a few tenths of an eV or, in the widest, by over 2 eV, so levels may lie further from one edge or both than is given, and one just inside the true gap may be missed. The edges' error also passes into the formation energies of charged states, and of those with a shallow or localised carrier."]}, "run_times": {"this_property": ["Our DFT code, r²SCAN single point (24 atoms, 24 k-points): 29 s on 4 vCPUs (Intel Xeon).", "Our DFT code, HSE06 single point with band energies (24 atoms, 18 k-points, bands at 1 k-point): 70 s on 16 vCPUs (AMD EPYC).", "Our DFT code, r²SCAN single point with band energies (24 atoms, 64 k-points, bands at 4 k-points): 10 s on 16 vCPUs (AMD EPYC).", "Our DFT code, r²SCAN DFPT Γ-point phonons, permittivity and Born charges with their ground state (24 atoms, 24 k-points): 9.2 min on 16 vCPUs (AMD EPYC).", "pydefect, finite-size charge corrections, 13 runs: 2 to 5 s each on 4 vCPUs, summing to 36 s.", "Our DFT code, r²SCAN single point, 4 runs (96 atoms, 1 k-point): from 22 s (charged cell) to 33 s (spin-polarised) on 16 vCPUs (Intel Xeon), summing to 1.7 min.", "Its runs, timed or not, include those on the perfect crystal, and any on an element, but not those behind its hull of competing phases."]}}